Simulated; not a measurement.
{"what": "Modifying a surface, as before an etch: NH₂ replaced by Br, on β-Si₃N₄(0001) with 6.0 NH₂ and 6.0 NH per nm²", "coverage": "9 exchanges in the cell, which is 6.0 per nm², or 3 for each (1×1) cell of the unreconstructed face", "series": "The coverage changes, through 1, 3, 6 and 9 in the cell.", "method": "Plane-wave PAW DFT in our DFT code, with a smooth cutoff centred on 570 eV, a Γ-centred 2×2 mesh, a dipole correction, and Gaussian smearing of 0.02 eV, extrapolated to zero. Slabs and gases were relaxed in r²SCAN+rVV10. RPBE, rev-vdW-DF2 and HSE06 are single points on the r²SCAN+rVV10 structures and lattice, and of those only rev-vdW-DF2 has dispersion. The cell keeps the untreated lattice, so a modified layer can be strained. Energies have no zero-point, thermal or spin–orbit terms, and none is a barrier. Each slab's energy had a search for lower electronic states, spin-polarised ones included (a lighter one in HSE06). Each gas is the lowest of a few shapes, in each functional's own lowest spin, which needn't be the measured ground state.", "starting_surface": "H₄₅N₆₉Si₄₅, over 149.9 Å². The slab was cut from the bulk crystal, with five atomic planes. Its lowest layers are held at the bulk's places, and their cut bonds are capped with H. Its top was annealed with the learned potential PET-MAD-S 1.6, and r²SCAN+rVV10 then chose among several forms. The crystal's own narrow channels run straight through the slab, to its held back.", "search": "Basin hopping with short anneals, on the learned potentials PET-MAD-XS and PET-MAD-S (1.6), which have no spin, tried 15,481 structures, with the added atoms on the surface, in its bonds and beneath it. The lowest structures from other starting surfaces, at a lower coverage (repeated at other sites) and with other added elements were also tried here, first on a learned potential. The surface's own atoms could move, but none was added or lost beyond the exchange, which fixes only the net composition. A structure didn't count if a molecule had come off (but for a hydride that hydrogen bonds hold), if two like added atoms had bonded, if one lay among the held atoms, or if it stood over 6 Å above the starting top. DFT calculated 11 of them and relaxed 2, with PET-MAD-S choosing the optimiser's steps. The lowest in this cell needn't be the real surface's form, nor one that it can reach.", "known_errors": "This surface's values haven't been checked against measurements. On elemental metals, r²SCAN+rVV10 overbound 14 measured adatoms by a mean 12% of their bonds (0.41 eV), and RPBE erred by 5%. Against nine measured enthalpies of reactions among main-group gases, the bare electronic energies were off by a mean 2% (0.16 eV) in r²SCAN+rVV10, 8% in RPBE, 5% in rev-vdW-DF2 and 2% in HSE06. Against four of tungsten's fluorides, which also lack spin–orbit coupling, r²SCAN+rVV10 overbound by a mean 7% (0.9 eV). Removal energies haven't been checked against measurements, and aren't etch rates. They can jump by several eV between coverages, with how well the hole heals. Of about 1,600 whose remaining atoms another calculation also reached, a fifth were over 10% lower with the rest in its lowest known form. RPBE's removal energies can be far below the others'. In one test each on Si, TiN and HfO₂, relaxing the slabs in RPBE at its own volume raised them by 1, 5 and 19% (up to 0.65 eV), which closed under a fifth of that difference. A second search, twice as hard and from another seed, ended over 0.05 eV a cell above or below the first in 3 of 78 plain overlayers, and in 33 of 76 rebuilt layers. Those 33 differed by a median 3% of the mean reaction energy (0.04 eV), and four by over 10%. On the same structures and one k-point, VASP differed from our DFT code by a mean 0.7% in both 173 reaction energies (0.01 eV) and 100 removal energies (0.03 eV).", "lowest_structure_in_r²SCAN+rVV10": "The added atoms lie on the surface, and break none of its back bonds.", "reaction_energies_eV (negative is downhill)": [{"reaction": "NH₂(surface) + HBr(g) → Br(surface) + NH₃(g)", "mean_from_the_starting_surface": {"r²SCAN+rVV10": -0.29, "RPBE": -0.26, "rev-vdW-DF2": -0.28, "HSE06": -0.24}, "methods_on_its_sign": "they agree", "mean_from_6_to_9_in_the_cell": {"r²SCAN+rVV10": -0.16, "RPBE": -0.11, "rev-vdW-DF2": -0.15, "HSE06": -0.11}}, {"reaction": "NH₂(surface) + 1/2 Br₂(g) → Br(surface) + 1/2 N₂(g) + H₂(g)", "mean_from_the_starting_surface": {"r²SCAN+rVV10": 0.18, "RPBE": 0.07, "rev-vdW-DF2": 0.12, "HSE06": 0.32}, "methods_on_its_sign": "they agree"}], "taking_off_an_atom": {"about": "The energy to take one atom of the surface into the gas, alone or with ligands from within 5 Å. PET-MAD-S ranked up to 12 unlike atoms that have enough within that reach, mostly with only their own and the nearest others, and DFT relaxed what the easiest of those left behind. That had no further search, so each value is an upper bound on its reaction's energy in this cell. A lone atom was taken from a modified site. Bonds and moves are net changes, since a like atom can drop into the hole. Only these products were tried.", "from_this_surface": [{"leaves_as": "SiBr₄(g)", "its_unpaired_electrons_in_r²SCAN+rVV10": 0, "energy_eV": {"r²SCAN+rVV10": 8.33, "RPBE": 5.08, "rev-vdW-DF2": 7.6, "HSE06": 7.08}, "methods_on_the_sign": "they agree", "bonds_cut": {"Si–N": 3, "Si–Br": 3}, "net_bonds_gained_by_the_rest": {"Si–N": 1}, "its_ligands": "It had 1 of its 4 ligands, and took 3 from other atoms.", "atoms_tried": 1, "largest_move_of_the_rest_Å": 1.41}]}, "the_modified_layer": {"about": "All in r²SCAN+rVV10, as means over each group. For the surface's own atoms, two numbers are the values before and after the modification. Bonds are judged by distance. A back bond joins two of the starting surface's atoms, other than H and terminal groups, and counts as broken once it's 25% longer or another atom has gone into it. ICOHP (more negative for a stronger covalent bond, and not a bond energy) and the bond order ICOBI come from our DFT code's own, still provisional projection, and compare only between bonds of the same elements. Bader's charges are left out where their basins are in doubt. Löwdin's depend on the projection, and show only trends.", "added_atoms": [{"atoms": "9 Br, bonded to 1 Si", "height_over_those_Å": 1.99, "Bader_charge_e": -0.72, "Löwdin_charge_e": -0.2, "Br–Si": {"length_Å": 2.242, "ICOHP_eV": -6.61, "ICOBI": 0.87}}], "lowest_and_highest_added_atom_over_the_starting_top_Å": [-0.3, -0.3], "mean_distance_to_the_nearest_like_added_atom_Å": {"Br": 4.26}, "the_surface's_atoms": [{"atoms": "9 Si, bonded to 1 Br of the added atoms", "rise_Å": -0.02, "Bader_charge_e": [3.22, 3.13], "change_of_Löwdin_charge_e": -0.13, "back_bonds_an_atom": {"before": 3.0, "kept": 3.0}, "kept_back_bonds": {"to": "N", "length_Å": [1.723, 1.709], "ICOHP_eV": [-8.21, -8.15], "ICOBI": [0.793, 0.803]}}], "broken_back_bonds_in_the_cell": 0}, "levels_eV": {"about": "The edges are the highest filled and lowest empty levels on the mesh, from the vacuum over the top face. The whole slab's are often states of its untreated back, so the upper half's take only levels with a third or more of their weight above about the starting slab's middle, and can jump by 1 eV or more as a level crosses that share. They are a thin slab's, which may be surface states, and aren't the bulk's ionisation energy or electron affinity.", "edges": {"r²SCAN+rVV10": {"before": {"whole_slab": [-4.25, -0.52], "upper_half": [-4.41, -0.52]}, "after": {"whole_slab": [-6.43, -1.82], "upper_half": [-6.43, -1.38]}}, "HSE06": {"before": {"whole_slab": [-4.84, -0.63], "upper_half": [-5.01, -0.63]}, "after": {"whole_slab": [-7.03, -2.01], "upper_half": [-7.03, -1.26]}}}, "rise_of_the_vacuum_level_over_the_held_atoms'_potential": {"r²SCAN+rVV10": 2.24, "RPBE": 2.15, "rev-vdW-DF2": 2.12, "HSE06": 2.25}}, "other_structures": {"others_that_r²SCAN+rVV10_relaxed_to_within_0.01_to_0.2_eV_a_cell": 0, "some_with_other_sites_or_bonds (which needn't be the next lowest)": [{"r²SCAN+rVV10_energy_above_this_one_eV_a_cell": 1.21, "added_atoms": "9 Br bonded to 1 Si. Broken bonds of the surface's own: 1. New ones: 1."}]}, "structure": {"about": "Relaxed in r²SCAN+rVV10, in Cartesian Å, and without its 81 deepest atoms.", "cell": [[13.158, 0.0, 0.0], [-6.579, 11.395, 0.0], [0.0, 0.0, 29.0]], "added": ["Br 2.07 1.33 10.98", "Br 2.07 8.93 10.98", "Br 8.65 5.13 10.98", "Br 4.39 4.92 10.98", "Br 0.12 5.14 10.98", "Br 6.70 1.34 10.98", "Br -2.19 8.72 10.98", "Br 6.70 8.94 10.98", "Br 10.97 1.12 10.98"], "others": ["H 4.58 1.95 9.78", "H -2.00 5.75 9.78", "H 4.58 9.55 9.78", "H 2.61 6.78 9.78", "H 9.18 2.98 9.78", "H -0.60 10.26 9.78", "H -3.97 10.58 9.78", "H 5.98 6.46 9.78", "H -0.60 2.66 9.78", "N 2.19 3.80 9.05", "N 2.19 11.40 9.05", "N -4.39 7.60 9.05", "Si 1.54 2.22 9.00", "Si 3.89 4.02 9.00", "Si 10.47 0.22 9.00", "Si 8.12 6.02 9.00", "Si -2.69 7.82 9.00", "Si 1.54 9.82 9.00", "Si 7.73 8.95 9.00", "Si 1.16 5.16 8.99", "Si 7.73 1.36 8.99", "N 4.58 2.48 8.92", "N 4.58 10.08 8.92", "N -2.00 6.28 8.92", "N -0.14 9.99 8.92", "N -4.44 10.32 8.92", "N 6.44 6.19 8.92", "N 2.14 6.52 8.92", "N -0.14 2.39 8.92", "N 8.72 2.72 8.92", "N -2.19 11.40 7.64", "N 4.39 7.60 7.64", "N -2.19 3.80 7.64", "Si 5.07 1.59 7.56", "Si 5.07 9.18 7.56", "Si -1.51 5.39 7.56", "Si -3.91 11.19 7.56", "Si -1.16 10.01 7.56", "Si 2.67 7.39 7.56", "Si 5.42 6.21 7.56", "Si 9.25 3.60 7.56", "Si -1.16 2.41 7.55", "N 6.78 8.99 7.55", "N 0.21 5.19 7.55", "N 1.98 1.38 7.55", "N 4.39 4.82 7.55", "N 6.78 1.39 7.55", "N 1.98 8.98 7.55", "N 10.97 1.03 7.55", "N 8.56 5.18 7.55", "N -2.19 8.62 7.55"]}, "run_times": ["r²SCAN+rVV10 relaxation of the starting surface in our DFT code, with other functionals' single points (159 atoms): 418 s on 16 vCPUs (AMD EPYC).", "r²SCAN+rVV10 relaxations of a gas in our DFT code, with other functionals' single points, 6 runs (2 to 5 atoms): 29 to 321 s each on 8 vCPUs (AMD EPYC, Intel Xeon).", "relaxations with the treatment undone, on the learned potential PET-MAD-S (1.6): 517 s on 16 vCPUs (AMD EPYC).", "HSE06 single points in our DFT code, from r²SCAN+rVV10's states (159 atoms): 39 s on one H100.", "basin hopping on the learned potentials PET-MAD-XS and PET-MAD-S (1.6), 2 runs (141 atoms): 3,555 to 4,755 s each on 16 vCPUs (AMD EPYC).", "r²SCAN+rVV10 relaxations of a coverage's candidates in our DFT code, with other functionals' single points (141 atoms): 3,224 s on 16 vCPUs (Intel Xeon).", "relaxations with a learned potential, and not DFT, 3 runs (141 atoms): 1 s each on one shared H100.", "r²SCAN+rVV10 relaxations of the surfaces that products leave behind, in our DFT code, with other functionals' single points (136 atoms): 951 s on 16 vCPUs (Intel Xeon).", "HSE06 single points in our DFT code, from r²SCAN+rVV10's states (141 atoms): 5,012 s on 32 vCPUs (Intel Xeon)."]}